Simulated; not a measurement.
{"formula": "MgGeP2", "space_group": "I-42d", "property": "surface energy and band edges", "of": {"face": "(0 0 1)", "terminations": ["MgGe, with 2 P at 1.33 Å beneath it as cut", "2 P, with MgGe at 1.33 Å beneath it as cut"]}, "method": {"name": "r²SCAN on a slab", "program": "dft"}, "notes": ["The cut breaks 6.0 Ge–P (2.33 Å) and 6.0 Mg–P (2.54 Å) bonds per nm², for the two new faces together.", "The slab's two sides differ, so its energy and stress are their means, and any pair of numbers is in the order of the terminations.", "The slab is bare and stoichiometric. A learned potential (PET-OMat) chose its cut.", "The remaining notes are on the crystal's structure and ground state.", "The gap in r²SCAN is typically 20 to 30% too narrow, by our tests."], "caution": "Some of these results are doubtful; see the notes after them.", "structure": {"cell": {"a": 5.766, "c": 10.611}, "sites": [["Mg", "4a", 0, 0, 0], ["Ge", "4b", 0, 0, 0.5], ["P", "8d", 0.2805, 0.25, 0.125]], "relaxed_in": "r²SCAN", "starting_structure": "a calculated one from the Materials Project", "slab": {"atoms": 32, "thickness_A": 21.2, "surface_cell": {"a": 5.77, "b": 5.77, "gamma": 90.0}}}, "values": {"mean_surface_energy_J_per_m2": null, "ionisation_energy_eV": null, "electron_affinity_eV": null}, "ground_state": {"method": "r²SCAN", "program": "dft", "energy_above_hull_meV_per_atom": 4, "magnetic_order": "none"}, "notes_on_the_results": {"notes": ["As cut, the slab has an electric field inside, from a polar cut or from charge that passes between its sides, and it wasn't relaxed. Another termination of this face needn't have one. Such a field tilts a slab's levels, and makes its energy depend on its thickness. So its figures are unreliable, and none is given as a value."], "on_the_method": {"known_error": "None applies, since it gives no value."}}, "run_times": {"this_property": ["The learned potential PET-OMat, first guess at the structure, which DFT may not use (8 atoms): 12 s on 4 vCPUs (AMD EPYC).", "The learned potential PET-OMat, screening and relaxations of candidate slabs, 3 runs (at most 128 atoms): from 49 s (1 face) to 3.5 min (13 faces) on 16 vCPUs, summing to 5.6 min.", "r²SCAN relaxation in a fixed cell, 8 runs (cell with vacuum): from 33 s (24 atoms, 9 k-points, 3 steps) to 7.8 min (64 atoms, 6 k-points, 8 steps) on 16 vCPUs, summing to 27 min.", "r²SCAN single point, 10 runs: from 4 s (8 atoms, 54 k-points) to 51 s (8 atoms, 1,170 k-points) on 4 vCPUs (AMD EPYC), summing to 3.2 min.", "r²SCAN single point, 17 runs: from 15 s (16 atoms, 105 k-points) to 12 min (64 atoms, 54 k-points, cell with vacuum) on 16 vCPUs, summing to 29 min.", "r²SCAN single point with band energies, 4 runs (cell with vacuum): from 96 s (40 atoms, 9 k-points, bands at 20 k-points) to 7.5 min (64 atoms, 15 k-points, bands at 18 k-points) on 16 vCPUs, summing to 17 min.", "r²SCAN single point with band energies (8 atoms, 75 k-points, bands at 1 k-point): 3 s on 4 vCPUs (AMD EPYC).", "HSE06 single point with band energies (8 atoms, 75 k-points, bands at 3 k-points): 31 s on 16 vCPUs (AMD EPYC).", "HSE06 single point, 4 runs (cell with vacuum): from 77 s (24 atoms, 4 k-points) to 21 min (48 atoms, 3 k-points) on 16 vCPUs, summing to 49 min.", "Together these used 35 vCPU-hours.", "These runs were for 6 cuts of its faces together."]}}